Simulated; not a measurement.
{"formula": "Ba6Cu2Sn7", "space_group": "C2/m", "property": "Mössbauer parameters", "of": {"nucleus": "119Sn"}, "method": {"name": "r²SCAN", "program": "dft", "known_error": "In our tests its isomer shifts missed 27 measured ones by 0.12 mm/s on average, and its splittings were typically a quarter off, and too large for tin(II)."}, "notes": ["The parameters are for atoms at rest. Velocities are for the γ ray of 23.87 keV. The splitting has the sign of eQVzz, for the excited level's tabulated quadrupole moment Q of −132 mb (Stone, IAEA, INDC(NDS)-0833, 2021). A site's number counts its element's sites in the structure's order.", "The isomer shift is against CaSnO₃ or SnO₂, from the density at the nucleus by a straight line that is fitted to the measured shifts of 27 sites. How well it ranks similar crystals hasn't been tested.", "Spin–orbit coupling is left out, which can move the gradients at and beside Sn. In our tests it moved some heavy elements' by next to nothing, and Bi's in Bi₂Se₃ by over half.", "Where the asymmetry is near 1, the signs and Vzz's axis say little."], "structure": {"cell": {"a": 15.13, "b": 5.024, "c": 13.272, "beta": 90.72}, "sites": [["Ba", "4i", 0.1915, 0, 0.8014], ["Ba", "4i", 0.3592, 0, 0.4984], ["Ba", "4i", 0.4705, 0, 0.8023], ["Cu", "4i", 0.1647, 0, 0.0969], ["Sn", "2a", 0, 0, 0], ["Sn", "4i", 0.0062, 0, 0.6106], ["Sn", "4i", 0.1733, 0, 0.3077], ["Sn", "4i", 0.3342, 0, 0.014]], "relaxed_in": "r²SCAN", "starting_structure": "a guess, made by putting other elements into another crystal's structure, and relaxing or resizing it with learned potentials"}, "values": {"sites": {"Sn1": {"isomer_shift_mm_per_s": 2.29, "quadrupole_splitting_mm_per_s": 2.39, "Vzz_1e21_V_per_m2": -28.4, "asymmetry": 0.31, "Vzz_axis": "at 57° to its shortest bond (to Cu)"}, "Sn2": {"isomer_shift_mm_per_s": 2.04, "quadrupole_splitting_mm_per_s": 1.19, "Vzz_1e21_V_per_m2": 12.5, "asymmetry": 0.98}, "Sn3": {"isomer_shift_mm_per_s": 2.0, "quadrupole_splitting_mm_per_s": -1.3, "Vzz_1e21_V_per_m2": 15.5, "asymmetry": 0.26, "Vzz_axis": "towards a neighbouring Sn"}, "Sn4": {"isomer_shift_mm_per_s": 2.22, "quadrupole_splitting_mm_per_s": 2.16, "Vzz_1e21_V_per_m2": -26.0, "asymmetry": 0.03, "Vzz_axis": "along c"}}, "mean_isomer_shift_mm_per_s": 2.11}, "ground_state": {"method": "r²SCAN", "program": "dft", "energy_above_hull_meV_per_atom": 91, "magnetic_order": "none"}, "notes_on_the_results": {"notes": ["At Sn2 the asymmetry is so near 1 that the quadrupole splitting and Vzz have no sign.", "By Löwdin's projections, Sn1's valence shell holds 1.53 s and 2.76 p electrons, of which the p orbital along the axis of Vzz holds 1.17 electrons, and the two across it 0.80 each on average; Sn3's valence shell holds 1.40 s and 3.04 p electrons, of which the p orbital along the axis of Vzz holds 0.84 electrons, and the two across it 1.10 each on average; Sn4's valence shell holds 1.50 s and 2.85 p electrons, of which the p orbital along the axis of Vzz holds 1.15 electrons, and the two across it 0.85 each on average. These counts move charge from anions to cations, so they compare only between sites with like neighbours, and to about 0.03 electron. In our tests such counts followed large changes of a gradient, but not always those of about 10%. In a few test crystals an s electron was worth about +3.6 mm/s of shift, and a p electron −0.4."]}, "run_times": {"this_property": ["r²SCAN single point with electric field gradients, 2 runs (15 atoms): 27 s (192 k-points) and 64 s (400 k-points) on 16 vCPUs (Intel Xeon).", "r²SCAN single point (15 atoms, 192 k-points): 19 s on 16 vCPUs (AMD EPYC).", "Together these used 29 vCPU-minutes."]}}